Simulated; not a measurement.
{"formula": "RhPBr2", "space_group": "P3m1", "property": "band gap under pressure", "method": {"name": "r²SCAN+rVV10, from cells of slightly less and more volume with the shape and atoms relaxed, at 0 K", "program": "dft", "known_error": "In our tests of r²SCAN on nine mostly stiff crystals without moments, the gap's dE/d ln V was on average 1.0 eV from the measured one and its dE/dP 7 meV per GPa, though a soft crystal's error per GPa can be many times that."}, "notes": ["Its molecules, chains or layers are only weakly bound to one another, so the modulus, and any slope per GPa, is rough.", "The remaining notes are on the crystal's structure and ground state.", "In our tests on compounds of Rh, Ir, Pd, Pt or Au with oxygen or a halogen, the gap in r²SCAN+rVV10 was typically 30 to 50% narrower than HSE06's, which may itself be too wide."], "caution": "Some of these results are doubtful; see the notes after them.", "structure": {"cell": {"a": 3.552, "c": 8.013}, "sites": [["Rh", "1a", 0, 0, 0], ["P", "1b", "1/3", "2/3", 0.127], ["Br", "1b", "1/3", "2/3", 0.3997], ["Br", "1c", "2/3", "1/3", 0.7862]], "relaxed_in": "r²SCAN+rVV10", "starting_structure": "a calculated one from the Alexandria database"}, "values": {"gap_slope_with_pressure_meV_per_GPa": -41.1, "gap_slope_with_log_volume_eV": 1.56, "least_direct_gap_slope_with_log_volume_eV": -0.02, "hydrostatic_bulk_modulus_GPa": 37.9}, "ground_state": {"method": "r²SCAN+rVV10", "program": "dft", "energy_above_hull_meV_per_atom": 0, "band_gap_eV": 1.27, "magnetic_order": "none"}, "notes_on_the_results": {"notes": ["With 2% less and more volume (steps of 0.02 in ln V), and the shape and atoms relaxed, the pressure changes by +0.85 and −0.66 GPa, which is a bulk modulus of 37.9 GPa. Each 1% of volume changes a by 0.19% and c by 0.63%.", "The r²SCAN+rVV10 gap changes by −30 meV when squeezed and by +32 meV when stretched, so dE/d ln V is 1.56 eV and dE/dP is −41.1 meV per GPa.", "The least direct gap changes by −1 meV when squeezed and by −1 meV when stretched, so its dE/d ln V is −0.02 eV and its dE/dP is 0.4 meV per GPa. The two sides differ, so that slope is rough.", "A slope of under 1 eV in the volume is within the method's error, so even its sign is unsure."]}, "run_times": {"this_property": ["r²SCAN+rVV10 relaxation in a fixed cell, 7 runs (4 atoms, 540 k-points): from 8 s (1 step) to 20 s (5 steps) on 4 vCPUs (Intel Xeon), summing to 1.7 min.", "r²SCAN+rVV10 single point with band energies, 3 runs (4 atoms, 144 k-points, bands at 54 k-points): 8 to 9 s each on 4 vCPUs (Intel Xeon), summing to 26 s.", "Together these used 8.5 vCPU-minutes."]}}